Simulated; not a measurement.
{"formula": "K2TlBr3", "space_group": "Immm", "property": "spin–orbit splittings at the band edges", "method": {"name": "r²SCAN with spin–orbit coupling", "program": "dft", "known_error": "In our tests on 11 semiconductors with no atom heavier than tellurium, r²SCAN's split-off energies were typically 5% under the measured ones (in Carrier and Wei, arXiv:cond-mat/0403409), while its gaps are usually too narrow, and its spin splittings have had only one test against measurement (Sakano et al., arXiv:1205.3005)."}, "notes": ["The bands, and so the gap, were made self-consistent with spin–orbit coupling, with no atom moved.", "The crystal has an inversion, which with time reversal keeps every level twofold, so no band's spins are split.", "Coordinates of k are in the reciprocal axes of the conventional cell.", "The remaining notes are on the crystal's structure and ground state.", "Without spin–orbit coupling, the gap in r²SCAN+rVV10 of a halide of Tl or Pb is typically about 10% too narrow.", "With spin–orbit coupling a gap in r²SCAN+rVV10 is usually too narrow, so it needn't be nearer the real one than the gap without."], "caution": "Some of these results are doubtful; see the notes after them.", "values": {"r²SCAN_gap_without_the_coupling_eV": 4.04, "r²SCAN_gap_with_the_coupling_eV": 3.54, "valence_top_at": "near k = (0.19, 0.5, 0.46)", "conduction_bottom_at": "zone-boundary point k = (0, 0.5, 0.5)", "valence_spin_splitting_meV": 0, "valence_spin_splitting_coefficient_α_eV_Å": 0, "conduction_spin_splitting_meV": 0, "conduction_spin_splitting_coefficient_α_eV_Å": 0}, "structure": {"cell": {"a": 4.626, "b": 6.557, "c": 13.975}, "sites": [["K", "4i", 0, 0, 0.3349], ["Tl", "2a", 0, 0, 0], ["Br", "2d", 0.5, 0, 0.5], ["Br", "4j", 0.5, 0, 0.1705]], "relaxed_in": "r²SCAN+rVV10", "starting_structure": "a calculated one from the Alexandria database"}, "ground_state": {"method": "r²SCAN+rVV10", "program": "dft", "energy_above_hull_meV_per_atom": 11, "magnetic_order": "none"}, "notes_on_the_results": {"notes": ["Without the coupling, the conduction edge at the zone-boundary point k = (0, 0.5, 0.5) has three levels within 1.66 eV. With it, the second pair of levels there lies 785 meV higher than the first, and the third 2.13 eV higher. The closest fit to one threefold level has a split-off energy of 987 meV. That doesn't count as a value, since levels so far apart may be unrelated, and fit by chance.", "Without the coupling, the valence edge isn't a threefold level that lies clear of the other bands, so it gets no split-off energy."]}, "run_times": {"this_property": ["r²SCAN single point, 2 runs (6 atoms): 8 s (48 k-points) and 12 s (200 k-points) on 4 vCPUs (Intel Xeon).", "r²SCAN single point with band energies, 3 runs (6 atoms, 48 k-points): from 12 s (bands at 80 k-points) to 14 s (bands at 62 k-points) on 4 vCPUs (Intel Xeon), summing to 38 s.", "r²SCAN+SOC single point with band energies (6 atoms, 48 k-points, with a search for the band edges over many further k-points): 23 s on 16 vCPUs (Intel Xeon).", "Together these used 10 vCPU-minutes."]}}